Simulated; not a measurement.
{"formula": "CaAgAu2", "space_group": "Pmmn", "property": "plasma frequency and Fermi velocity", "method": {"name": "r²SCAN", "program": "The DFT code and BoltzTraP2 26.3.1", "known_error": "In our tests on 28 metals, its plasma frequencies missed the measured ones by 13% in the median and were mostly too high, most of all in the magnets Fe and FeSn, at 1.7 and 2.6 times the measured."}, "notes": ["BoltzTraP2 interpolated the bands from 10830 irreducible k-points. The sums over the Fermi surface are at 300 K, without spin–orbit coupling. The plasma frequency is Drude's, unscreened. All electrons are taken to have one mean free path λ, which isn't calculated. Correlations that make electrons heavier are left out."], "values": {"plasma_frequency_eV": 5.58, "rms_fermi_velocity_1e5_m_per_s": 9.01, "resistivity_times_mean_free_path_1e-16_ohm_m2": 14.9, "lowest_plasma_frequency_eV": 5.21, "highest_plasma_frequency_eV": 6.05, "resistivity_times_mean_free_path_along_best_axis_1e-16_ohm_m2": 13.2, "resistivity_times_mean_free_path_along_worst_axis_1e-16_ohm_m2": 17.0}, "structure": {"origin_choice": 2, "cell": {"a": 4.882, "b": 6.426, "c": 5.146}, "sites": [["Ca", "2a", 0.25, 0.25, 0.1826], ["Ag", "2b", 0.25, 0.75, 0.2097], ["Au", "4e", 0.25, 0.0039, 0.6835]], "relaxed_in": "r²SCAN", "starting_structure": "a calculated one from the Alexandria database"}, "ground_state": {"method": "r²SCAN", "program": "dft", "energy_above_hull_meV_per_atom": 63, "magnetic_order": "none"}, "notes_on_the_results": {"notes": ["The plasma frequency is 6.05 eV along a, 5.45 along b and 5.21 along c, with a root mean square of 5.58. On their own k-mesh, these sums have 0.30 states per eV and atom at the Fermi level.", "The resistivity times λ is 13.2 × 10⁻¹⁶ Ω m² along a, 15.1 along b and 17.0 along c, with a harmonic mean of 14.9."]}, "run_times": {"this_property": ["r²SCAN single point with band energies (8 atoms, 280 k-points, bands at 96 k-points): 27 s on 4 vCPUs (AMD EPYC).", "r²SCAN single point with band energies, 24 runs (8 atoms, 280 k-points): from 8 s (bands at 220 k-points) to 26 s (bands at 985 k-points) on 16 vCPUs (AMD EPYC), summing to 7.2 min.", "BoltzTraP2, band interpolation and Boltzmann transport, 4 runs (8 atoms, 5 bands): from 10 s (220 irreducible k-points) to 18 s (1,430 irreducible k-points) on 4 vCPUs (Intel Xeon), summing to 50 s.", "BoltzTraP2, band interpolation and Boltzmann transport, 2 runs (8 atoms, 5 bands): 79 s (3,976 irreducible k-points) and 8.1 min (10,830 irreducible k-points) on 32 vCPUs (AMD EPYC).", "Together these used 7.0 vCPU-hours."]}}